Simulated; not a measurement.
{"formula": "Cu2MgSiSeS3", "space_group": "Cm", "property": "phonon spectrum", "method": {"name": "harmonic phonons by finite displacements in r²SCAN", "program": "The DFT code for the forces and phonopy 4.13 for the dynamical matrices, with our own scripts for the force constants, their interpolation and the sums", "known_error": "In our tests of r²SCAN on insulators without moments, the highest optical frequency at Γ, without any longitudinal shift, was typically 1.3% from the measured one (91 crystals) and the entropy at 298 K 1.2% (62), with nine in ten within about 6 and 4%, but one soft polar mode was 30% too low. Those tests had phonopy's usual interpolation, and not this one, which hasn't been tested against measurement. It's least sure for the softest sound waves, which it can make too stiff or too soft, and so for the displacements, above all in layers, chains or molecules."}, "notes": ["The force constants are from frozen waves at 6 distinct wavevectors, on a superlattice that is at least 10 Å across.", "The LO–TO splitting is from Born charges and ε∞ found by perturbation theory with r²SCAN.", "The optical frequencies at Γ are without the shift of the longitudinal modes.", "The sums over the modes are given whether or not the crystal survives to each temperature, and leave out anharmonicity and thermal expansion.", "An instability between the calculated wavevectors could be missed, as could a weak one to a uniform strain.", "The Debye temperature is that of a Debye spectrum with the same mean frequency, and can lie far from the usual one, which rests on the sound waves.", "Wavevectors q are in the reciprocal axes of the conventional cell. After ≡ comes the shortest equivalent one.", "The remaining notes are on the crystal's structure and ground state.", "r²SCAN puts Cu's and Ag's filled d levels too high, so such a compound's gap is typically 0.6 to 1.1 eV too narrow, and can close."], "structure": {"cell": {"a": 7.73, "b": 7.718, "c": 6.441, "beta": 126.28}, "sites": [["Cu", "4b", 0, 0.236, 0], ["Mg", "2a", 0.4921, 0, 0.4727], ["Si", "2a", 0.9837, 0, 0.4826], ["Se", "2a", 0.3494, 0, 0.746], ["S", "2a", 0.8867, 0, 0.7336], ["S", "4b", 0.3639, 0.2769, 0.234]], "relaxed_in": "r²SCAN", "starting_structure": "a calculated one from the Open Quantum Materials Database"}, "values": {"has_imaginary_modes": false, "highest_frequency_cm-1": 527, "optical_frequencies_at_gamma_cm-1": [76, 82, 89, 110, 114, 142, 162, 185, 204, 237, 251, 274, 276, 305, 306, 326, 332, 358, 445, 477, 494], "highest_longitudinal_frequency_at_gamma_cm-1": 527, "frequencies_at_zone_boundary_cm-1": {"q = (1, 0, 1/2)": [54, 68, 68, 74, 79, 99, 105, 110, 154, 175, 180, 210, 220, 258, 262, 294, 295, 306, 327, 336, 357, 454, 496, 505], "q = (1, 0, 0) ≡ (0, 1, 0)": [56, 67, 73, 80, 88, 90, 101, 102, 156, 165, 182, 206, 227, 258, 267, 285, 301, 314, 326, 328, 357, 463, 486, 507], "q = (1/2, 1/2, 0)": [60, 72, 75, 78, 95, 104, 109, 155, 158, 175, 185, 190, 214, 239, 273, 282, 291, 295, 321, 340, 372, 458, 491, 498], "q = (1/2, 1/2, 1/2)": [61, 68, 71, 79, 100, 102, 107, 154, 158, 179, 181, 196, 213, 237, 276, 287, 291, 299, 315, 339, 367, 451, 488, 508], "q = (0, 0, 1/2)": [63, 68, 72, 77, 94, 99, 112, 116, 131, 159, 182, 207, 233, 254, 272, 276, 295, 304, 328, 338, 356, 457, 486, 527]}, "dispersion_cm-1": {"(ζ, 0, 0)": {"ζ = 0": [0, 0, 0, 77, 82, 89, 110, 114, 142, 164, 185, 204, 237, 255, 275, 276, 305, 310, 326, 333, 366, 469, 477, 497], "ζ = 1/4*": [34, 36, 69, 80, 84, 90, 111, 111, 145, 165, 184, 202, 234, 249, 276, 277, 301, 310, 327, 339, 361, 468, 481, 497], "ζ = 1/2*": [53, 60, 76, 85, 91, 101, 106, 115, 158, 169, 183, 197, 229, 241, 273, 282, 294, 312, 328, 341, 354, 467, 486, 498], "ζ = 3/4*": [57, 70, 71, 88, 89, 94, 102, 107, 157, 169, 182, 204, 226, 250, 269, 288, 293, 316, 327, 329, 357, 464, 487, 504], "ζ = 1": [56, 67, 73, 80, 88, 90, 101, 102, 156, 165, 182, 206, 227, 258, 267, 285, 301, 314, 326, 328, 357, 463, 486, 507]}, "(0, ζ, 0)": {"ζ = 0": [0, 0, 0, 76, 82, 89, 110, 114, 142, 162, 189, 204, 237, 251, 274, 279, 306, 306, 332, 346, 358, 445, 494, 505], "ζ = 1/4*": [26, 37, 54, 77, 82, 95, 107, 117, 148, 163, 189, 203, 228, 251, 270, 282, 299, 305, 331, 338, 369, 446, 493, 504], "ζ = 1/2*": [47, 65, 75, 77, 86, 96, 100, 128, 158, 173, 188, 200, 207, 252, 268, 285, 291, 303, 328, 338, 372, 451, 493, 502], "ζ = 3/4*": [59, 66, 75, 82, 86, 95, 99, 117, 157, 167, 182, 205, 219, 255, 267, 286, 298, 302, 328, 337, 363, 459, 489, 505], "ζ = 1": [56, 67, 73, 80, 88, 90, 101, 102, 156, 165, 182, 206, 227, 258, 267, 285, 301, 314, 326, 328, 357, 463, 486, 507]}, "(0, 0, ζ)": {"ζ = 0": [0, 0, 0, 77, 82, 89, 110, 114, 143, 166, 185, 204, 237, 252, 274, 276, 305, 307, 326, 332, 364, 450, 477, 524], "ζ = 1/8*": [25, 25, 40, 77, 81, 89, 109, 114, 141, 165, 185, 205, 236, 252, 274, 276, 305, 306, 326, 333, 363, 451, 479, 524], "ζ = 1/4*": [45, 46, 72, 77, 81, 91, 107, 112, 138, 163, 184, 206, 235, 254, 273, 276, 302, 304, 327, 334, 360, 453, 481, 525], "ζ = 3/8*": [59, 62, 73, 76, 93, 100, 106, 112, 133, 161, 183, 207, 234, 254, 272, 276, 297, 304, 327, 336, 358, 456, 484, 526], "ζ = 1/2": [63, 68, 72, 77, 94, 99, 112, 116, 131, 159, 182, 207, 233, 254, 272, 276, 295, 304, 328, 338, 356, 457, 486, 527]}}, "density_of_states": {"bin_width_cm-1": 40, "percent_of_modes": [0, 15, 16, 6, 10, 8, 9, 13, 8, 3, 0, 4, 8, 0]}, "mean_frequency_cm-1": 229, "mean_frequency_by_element_cm-1": {"Cu": 115, "Mg": 241, "Si": 375, "Se": 161, "S": 275}, "debye_temperature_of_the_mean_frequency_K": 440, "widest_gap_cm-1": 72, "branch_groups": [{"branches": 20, "range_cm-1": [0, 346], "kinetic_energy_percent": {"S": 37, "Cu": 30, "Se": 15, "Mg": 14}}, {"branches": 1, "range_cm-1": [354, 373], "kinetic_energy_percent": {"S": 60, "Mg": 28}}, {"branches": 1, "range_cm-1": [445, 470], "kinetic_energy_percent": {"Si": 64, "S": 30}}, {"branches": 2, "range_cm-1": [477, 527], "kinetic_energy_percent": {"Si": 61, "S": 38}}], "zero_point_energy_meV_per_atom": 42.6, "vibrational_free_energy_meV_per_atom": {"50 K": 42, "100 K": 39, "200 K": 23, "298 K": -2, "600 K": -121, "1000 K": -337}, "vibrational_entropy_J_per_K_mol_atoms": {"50 K": 3.2, "100 K": 9.5, "200 K": 20.6, "298 K": 29.0, "600 K": 45.2, "1000 K": 57.7}, "isochoric_heat_capacity_J_per_K_mol_atoms": {"50 K": 6.0, "100 K": 12.5, "200 K": 19.4, "298 K": 22.0, "600 K": 24.1, "1000 K": 24.6}, "isochoric_specific_heat_at_298_K_J_per_g_K": 0.497, "mean_on_site_force_constant_N_per_m": {"Cu": 63, "Mg": 97, "Si": 270, "Se": 154, "S": 167}, "rms_displacement_along_one_axis_at_298_K_Å": {"Cu": 0.125, "Mg": 0.115, "Si": 0.085, "Se": 0.095, "S": 0.094}, "rms_displacement_along_one_axis_at_0_K_Å": {"Cu": 0.053, "Mg": 0.062, "Si": 0.048, "Se": 0.042, "S": 0.05}, "rms_displacement_by_axis_at_298_K_Å": {"Cu": {"a": 0.122, "b": 0.126, "c": 0.123}, "Mg": {"a": 0.108, "b": 0.106, "c": 0.125}, "Si": {"a": 0.085, "b": 0.086, "c": 0.084}, "Se": {"a": 0.093, "b": 0.098, "c": 0.103}, "S": {"a": 0.095, "b": 0.094, "c": 0.091}}}, "ground_state": {"method": "r²SCAN", "program": "dft", "energy_above_hull_meV_per_atom": 15, "magnetic_order": "none"}, "notes_on_the_results": {"notes": ["For the interpolation, each force constant, apart from the dipoles' part, which is summed by Ewald's method, is shared among its pair's periodic images, with weights that fall as the seventh power of their distance, and the shares are then adjusted to meet Born and Huang's conditions of rotational invariance and zero stress. That leaves the modes at the superlattice's own wavevectors as they were calculated.", "The zone's boundary is listed only where a wave doubles the cell. The softest mode there has 71% of its kinetic energy on Cu, 16% on Se and 13% on S. Cu moves furthest.", "The dispersion's lines are in the reciprocal axes of the conventional cell, and run from Γ up to the wave that doubles the primitive cell. A point with * is interpolated, which is least sure for the lowest branches, and can make a real mode imaginary, or an imaginary one real. At ζ = 0 the longitudinal modes have their shift for that direction."]}, "run_times": {"this_property": ["r²SCAN single point, 29 runs (8 atoms, 128 k-points): 17 to 31 s each on 4 vCPUs (AMD EPYC), summing to 11 min.", "r²SCAN single point, 92 runs (16 atoms, 64 k-points): 9 to 17 s each on 16 vCPUs (AMD EPYC), summing to 19 min.", "r²SCAN DFPT permittivity and Born charges with their ground state (8 atoms, 100 k-points, further k-points of its own for the field's response): 33 s on 16 vCPUs (AMD EPYC).", "phonopy, phonon spectrum and thermal properties from given force constants (8 atoms): 2 s on 4 vCPUs (Intel Xeon).", "phonopy, phonon spectrum and thermal properties from given force constants (8 atoms): 13 s on 1 vCPU (Intel Xeon).", "phonopy, phonon density of states from given force constants (8 atoms): 5 s on 1 vCPU (Intel Xeon).", "phonopy, phonon dispersion from given force constants (8 atoms): 1 s on 1 vCPU (Intel Xeon).", "Together these used 6.1 vCPU-hours."]}}